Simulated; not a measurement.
{"material": "monolayer MoSSe (Se side down) on Fe(110)", "family": "contacts to monolayer semiconductors", "design": {"channel": "Se-down-MoSSe", "contact": "Fe", "face": null}, "system": "monolayer MoSSe (Se side down) on Fe(110)", "channel": "MoSSe (Se side down)", "contact": "Fe", "contact_structure": "bcc", "contact_face": "(110)", "method": "One unstrained sheet on a slab of the contact, relaxed in r²SCAN+rVV10 by our DFT code, with 0.1 eV of Gaussian smearing, from a structure that the learned potential PET-MAD had chosen and relaxed. The free sheet's HSE06 band edges, with spin–orbit shifts from r²SCAN in VASP, are placed by the electrostatic potential at the sheet's innermost atoms. The values are the cells' weighted mean.", "check_against_measurements": {"summary": "Against published spectra of 18 monolayers on clean conductors (such as those of Bruix et al.), hole barriers were 0.20 eV off (root mean square, and 0.64 at worst), and the change from one channel to another 0.13 eV off, while three monolayer transistors' electron barriers (Xing et al. and Liu et al.) were 0.16 to 0.63 eV under the calculated ones. The change from one contact to another is much less sure: in those spectra it was 0.23 eV off, no better than predicting no change (0.20), and in devices, mostly of thicker flakes that were calculated as one sheet, it was 0.34 eV off against 0.42, a gain that rests on one laboratory's series, with only 5 of 14 large calculated changes measured at half their size or more. One more measured contact gave no result, as its relaxation didn't settle. A later comparison, with one spectrum each of MoSSe, WSSe, PtTe₂, phosphorene, arsenene and PbI₂ (such as that of Sakano et al.), was worse: their hole barriers were 0.38 eV off (0.73 for phosphorene), and a change of channel 0.41 eV, against 0.73 for predicting none. Beyond those, only the dichalcogenides of Mo and W, PtSe₂, InSe and GaSe were compared. The other properties, the metallic compounds and most of the other contacts weren't.", "properties": {"electron barrier": {"bar": "missed, with an error of 0.23 eV in a change of contact in spectra, against 0.20 for predicting no change, though it met the bar in devices and, over all the spectra, for a change of channel", "least_change_taken_as_resolved": "0.45 eV"}, "hole barrier": {"bar": "missed, with an error of 0.23 eV in a change of contact in spectra, against 0.20 for predicting no change, though it met the bar in devices and, over all the spectra, for a change of channel", "least_change_taken_as_resolved": "0.45 eV"}}, "failed": {"a barrier's change between two contacts, against spectra": "an error in a change of 0.23 eV, against a bar of 0.40 and 0.20 for predicting no change, though it beat that against devices"}}, "limits": "This is an ideal, clean and static contact to an undoped sheet, unlike a metal that is evaporated straight onto one. The free sheet's edges are moved rigidly, which leaves out the contact's screening of the gap and the mixing of their states. Barriers read from transistors can be far lower. Only pure Fe, Co and Ni have spin, and no charge density wave is looked for, though a contact's free top layer can relax into one. The sheet can shift one thin slab's work function by up to about 0.3 eV.", "notes": ["its edges are moved with the potential at its middle, so once carriers enter a band that lies on one side, the barriers can be off by about 0.3 eV"], "caution": "Some of these results are doubtful; see the notes after them.", "definitions": "The electron barrier is the sheet's conduction edge less the Fermi level, and the hole barrier the Fermi level less its valence edge. The spacing is between the two facing planes of atoms. The work of separation parts the two without letting either relax.", "free_sheet": {"structure": "Janus 2H", "lattice_A": [3.237, 3.237], "ionisation_energy_eV": 5.588, "electron_affinity_eV": 3.641}, "values": {"electron_barrier_eV": 0.898, "hole_barrier_eV": 1.05, "work_function_of_slab_underside_eV": 5.057, "vacuum_level_change_on_adding_sheet_eV": 0.157, "rigid_work_of_separation_J_per_m2": 1.392, "spacing_between_outer_planes_A": 2.309}, "cells": [{"contact_thickness": "5 planes", "contact_strains": [0.0013, -0.0189], "area_A2": 45.36, "weight": 0.5, "values": {"electron_barrier_eV": 0.901, "hole_barrier_eV": 1.046, "work_function_of_slab_underside_eV": 5.058, "vacuum_level_change_on_adding_sheet_eV": 0.159, "rigid_work_of_separation_J_per_m2": 1.398, "spacing_between_outer_planes_A": 2.306}, "largest_force_eV_per_A": 0.028, "structure_from_learned_potential": {"cell_A": [[0.0, 5.606, 0.0], [-8.092, -2.803, 0.0], [0.0, 0.0, 26.817]], "symbols": ["Mo", "S", "Se", "Mo", "S", "Se", "Mo", "S", "Se", "Mo", "S", "Se", "Mo", "S", "Se", "Fe", "Fe", "Fe", "Fe", "Fe", "Fe", "Fe", "Fe", "Fe", "Fe", "Fe", "Fe", "Fe", "Fe", "Fe", "Fe", "Fe", "Fe", "Fe", "Fe", "Fe", "Fe", "Fe", "Fe", "Fe", "Fe", "Fe", "Fe", "Fe", "Fe", "Fe", "Fe", "Fe", "Fe", "Fe", "Fe", "Fe", "Fe", "Fe", "Fe"], "positions_A": [[-9.772, 2.411, 18.304], [-9.774, 4.284, 19.817], [-9.812, 4.262, 16.564], [-6.545, 2.376, 18.269], [-6.548, 4.273, 19.776], [-6.541, 4.279, 16.631], [-8.188, 5.227, 18.27], [-8.155, 7.072, 19.8], [-8.161, 7.103, 16.449], [-3.308, 2.399, 18.303], [-3.308, 4.282, 19.816], [-3.274, 4.266, 16.603], [-4.905, 5.235, 18.28], [-4.934, 7.078, 19.806], [-4.921, 7.112, 16.463], [-6.625, -1.37, 14.329], [-4.609, 0.132, 14.314], [-6.63, 1.391, 14.29], [-0.573, -0.132, 14.325], [-2.489, 1.409, 14.298], [-4.61, 2.683, 14.32], [-0.586, 2.952, 14.327], [-2.665, 4.216, 14.348], [-6.069, 2.803, 12.535], [-4.046, -1.402, 12.535], [-6.069, 0.0, 12.535], [-8.092, 1.402, 12.535], [-2.023, 0.0, 12.535], [-4.046, 1.402, 12.535], [0.0, 1.402, 12.535], [-2.023, 2.803, 12.535], [-6.069, 1.402, 10.617], [-4.046, 2.803, 10.617], [-6.069, -1.402, 10.617], [-8.092, 0.0, 10.617], [-2.023, 4.204, 10.617], [-4.046, 0.0, 10.617], [-8.092, 2.803, 10.617], [-2.023, 1.402, 10.617], [-6.069, 0.0, 8.756], [-4.046, 1.402, 8.756], [-6.069, 2.803, 8.756], [-8.092, -1.402, 8.756], [-2.023, 2.803, 8.756], [-4.046, -1.402, 8.756], [-8.092, 1.402, 8.756], [-2.023, 0.0, 8.756], [-6.069, -1.402, 7.0], [-4.046, 0.0, 7.0], [-6.069, 1.402, 7.0], [-8.092, -2.803, 7.0], [-2.023, 1.402, 7.0], [-4.046, 2.803, 7.0], [-8.092, 0.0, 7.0], [-2.023, 4.204, 7.0]]}, "structure_after_dft": {"cell_A": [[0.0, 5.606, 0.0], [-8.092, -2.803, 0.0], [0.0, 0.0, 26.817]], "symbols": ["Mo", "S", "Se", "Mo", "S", "Se", "Mo", "S", "Se", "Mo", "S", "Se", "Mo", "S", "Se", "Fe", "Fe", "Fe", "Fe", "Fe", "Fe", "Fe", "Fe", "Fe", "Fe", "Fe", "Fe", "Fe", "Fe", "Fe", "Fe", "Fe", "Fe", "Fe", "Fe", "Fe", "Fe", "Fe", "Fe", "Fe", "Fe", "Fe", "Fe", "Fe", "Fe", "Fe", "Fe", "Fe", "Fe", "Fe", "Fe", "Fe", "Fe", "Fe", "Fe"], "positions_A": [[-9.747, 2.375, 18.632], [-9.739, 4.242, 20.146], [-9.75, 4.227, 16.919], [-6.497, 2.374, 18.631], [-6.508, 4.241, 20.146], [-6.494, 4.228, 16.918], [-8.123, 5.17, 18.615], [-8.123, 7.042, 20.129], [-8.124, 7.06, 16.84], [-3.262, 2.372, 18.627], [-3.268, 4.243, 20.14], [-3.259, 4.245, 16.872], [-4.892, 5.177, 18.629], [-4.885, 7.046, 20.141], [-4.894, 7.046, 16.874], [-6.097, -1.4, 14.551], [-4.038, 0.002, 14.602], [-6.045, 1.402, 14.566], [-0.003, -0.005, 14.566], [-1.998, 1.403, 14.551], [-4.056, 2.805, 14.605], [-0.001, 2.804, 14.618], [-2.046, 4.203, 14.566], [-6.069, 2.803, 12.548], [-4.046, -1.402, 12.548], [-6.069, 0.0, 12.548], [-8.092, 1.402, 12.548], [-2.023, 0.0, 12.548], [-4.046, 1.402, 12.548], [0.0, 1.402, 12.548], [-2.023, 2.803, 12.548], [-6.069, 1.402, 10.516], [-4.046, 2.803, 10.516], [-6.069, -1.402, 10.516], [-8.092, 0.0, 10.516], [-2.023, 4.204, 10.516], [-4.046, 0.0, 10.516], [-8.092, 2.803, 10.516], [-2.023, 1.402, 10.516], [-6.069, 0.0, 8.486], [-4.046, 1.402, 8.486], [-6.069, 2.803, 8.486], [-8.092, -1.402, 8.486], [-2.023, 2.803, 8.486], [-4.046, -1.402, 8.486], [-8.092, 1.402, 8.486], [-2.023, 0.0, 8.486], [-6.069, -1.402, 6.474], [-4.046, 0.0, 6.474], [-6.069, 1.402, 6.474], [-8.092, -2.803, 6.474], [-2.023, 1.402, 6.474], [-4.046, 2.803, 6.474], [-8.092, 0.0, 6.474], [-2.023, 4.204, 6.474]]}}, {"contact_thickness": "6 planes", "contact_strains": [0.0013, -0.0189], "area_A2": 45.36, "weight": 0.5, "values": {"electron_barrier_eV": 0.894, "hole_barrier_eV": 1.053, "work_function_of_slab_underside_eV": 5.055, "vacuum_level_change_on_adding_sheet_eV": 0.156, "rigid_work_of_separation_J_per_m2": 1.387, "spacing_between_outer_planes_A": 2.312}, "largest_force_eV_per_A": 0.023, "structure_from_learned_potential": {"cell_A": [[0.0, 5.606, 0.0], [-8.092, -2.803, 0.0], [0.0, 0.0, 28.674]], "symbols": ["Mo", "S", "Se", "Mo", "S", "Se", "Mo", "S", "Se", "Mo", "S", "Se", "Mo", "S", "Se", "Fe", "Fe", "Fe", "Fe", "Fe", "Fe", "Fe", "Fe", "Fe", "Fe", "Fe", "Fe", "Fe", "Fe", "Fe", "Fe", "Fe", "Fe", "Fe", "Fe", "Fe", "Fe", "Fe", "Fe", "Fe", "Fe", "Fe", "Fe", "Fe", "Fe", "Fe", "Fe", "Fe", "Fe", "Fe", "Fe", "Fe", "Fe", "Fe", "Fe", "Fe", "Fe", "Fe", "Fe", "Fe", "Fe", "Fe", "Fe"], "positions_A": [[-6.937, 3.828, 20.137], [-6.965, 5.672, 21.662], [-6.952, 5.705, 18.319], [-3.712, 3.808, 20.16], [-3.715, 5.681, 21.674], [-3.752, 5.659, 18.42], [-5.34, 6.599, 20.159], [-5.34, 8.482, 21.672], [-5.307, 8.467, 18.459], [-0.485, 3.773, 20.125], [-0.488, 5.669, 21.633], [-0.481, 5.676, 18.488], [-2.128, 6.624, 20.127], [-2.095, 8.469, 21.656], [-2.101, 8.5, 18.305], [-6.639, -1.268, 16.171], [-4.519, 0.007, 16.154], [-6.642, 1.28, 16.177], [-0.564, 0.032, 16.186], [-2.617, 1.552, 16.184], [-4.696, 2.812, 16.205], [-0.569, 2.79, 16.146], [-2.604, 4.072, 16.182], [-6.069, 2.803, 14.388], [-4.046, -1.402, 14.388], [-6.069, 0.0, 14.388], [-8.092, 1.402, 14.388], [-2.023, 0.0, 14.388], [-4.046, 1.402, 14.388], [0.0, 1.402, 14.388], [-2.023, 2.803, 14.388], [-6.069, 1.402, 12.479], [-4.046, 2.803, 12.479], [-6.069, -1.402, 12.479], [-8.092, 0.0, 12.479], [-2.023, 4.204, 12.479], [-4.046, 0.0, 12.479], [-8.092, 2.803, 12.479], [-2.023, 1.402, 12.479], [-6.069, 0.0, 10.624], [-4.046, 1.402, 10.624], [-6.069, 2.803, 10.624], [-8.092, -1.402, 10.624], [-2.023, 2.803, 10.624], [-4.046, -1.402, 10.624], [-8.092, 1.402, 10.624], [-2.023, 0.0, 10.624], [-6.069, -1.402, 8.76], [-4.046, 0.0, 8.76], [-6.069, 1.402, 8.76], [-8.092, -2.803, 8.76], [-2.023, 1.402, 8.76], [-4.046, 2.803, 8.76], [-8.092, 0.0, 8.76], [-2.023, 4.204, 8.76], [-6.069, 2.803, 7.0], [-4.046, -1.402, 7.0], [-6.069, 0.0, 7.0], [-8.092, 1.402, 7.0], [-2.023, 0.0, 7.0], [-4.046, 1.402, 7.0], [-8.092, -1.402, 7.0], [-2.023, 2.803, 7.0]]}, "structure_after_dft": {"cell_A": [[0.0, 5.606, 0.0], [-8.092, -2.803, 0.0], [0.0, 0.0, 28.674]], "symbols": ["Mo", "S", "Se", "Mo", "S", "Se", "Mo", "S", "Se", "Mo", "S", "Se", "Mo", "S", "Se", "Fe", "Fe", "Fe", "Fe", "Fe", "Fe", "Fe", "Fe", "Fe", "Fe", "Fe", "Fe", "Fe", "Fe", "Fe", "Fe", "Fe", "Fe", "Fe", "Fe", "Fe", "Fe", "Fe", "Fe", "Fe", "Fe", "Fe", "Fe", "Fe", "Fe", "Fe", "Fe", "Fe", "Fe", "Fe", "Fe", "Fe", "Fe", "Fe", "Fe", "Fe", "Fe", "Fe", "Fe", "Fe", "Fe", "Fe", "Fe"], "positions_A": [[-6.937, 3.779, 20.583], [-6.928, 5.647, 22.097], [-6.937, 5.646, 18.828], [-3.7, 3.78, 20.587], [-3.691, 5.646, 22.103], [-3.701, 5.632, 18.875], [-5.306, 6.578, 20.582], [-5.313, 8.45, 22.094], [-5.303, 8.453, 18.824], [-0.448, 3.776, 20.586], [-0.459, 5.645, 22.101], [-0.448, 5.632, 18.873], [-2.076, 6.575, 20.571], [-2.074, 8.447, 22.084], [-2.077, 8.465, 18.793], [-6.061, -1.4, 16.551], [-4.023, 0.002, 16.497], [-6.079, 1.406, 16.553], [-0.03, -0.0, 16.499], [-2.023, 1.404, 16.569], [-4.069, 2.8, 16.518], [0.024, 2.805, 16.514], [-2.027, 4.202, 16.515], [-6.069, 2.803, 14.489], [-4.046, -1.402, 14.489], [-6.069, 0.0, 14.489], [-8.092, 1.402, 14.489], [-2.023, 0.0, 14.489], [-4.046, 1.402, 14.489], [0.0, 1.402, 14.489], [-2.023, 2.803, 14.489], [-6.069, 1.402, 12.452], [-4.046, 2.803, 12.452], [-6.069, -1.402, 12.452], [-8.092, 0.0, 12.452], [-2.023, 4.204, 12.452], [-4.046, 0.0, 12.452], [-8.092, 2.803, 12.452], [-2.023, 1.402, 12.452], [-6.069, 0.0, 10.414], [-4.046, 1.402, 10.414], [-6.069, 2.803, 10.414], [-8.092, -1.402, 10.414], [-2.023, 2.803, 10.414], [-4.046, -1.402, 10.414], [-8.092, 1.402, 10.414], [-2.023, 0.0, 10.414], [-6.069, -1.402, 8.38], [-4.046, 0.0, 8.38], [-6.069, 1.402, 8.38], [-8.092, -2.803, 8.38], [-2.023, 1.402, 8.38], [-4.046, 2.803, 8.38], [-8.092, 0.0, 8.38], [-2.023, 4.204, 8.38], [-6.069, 2.803, 6.362], [-4.046, -1.402, 6.362], [-6.069, 0.0, 6.362], [-8.092, 1.402, 6.362], [-2.023, 0.0, 6.362], [-4.046, 1.402, 6.362], [-8.092, -1.402, 6.362], [-2.023, 2.803, 6.362]]}}], "notes_on_the_results": {"notes": ["the sheet is polar, so its ionisation energy and affinity are those of the side that faces the contact; on the free sheet's far side the vacuum level differs from that side's by +0.74 eV, in r²SCAN", "the sheet is chemically bound, by over 1 J/m², so mixed states may lie in its gap, and the barriers only say where the free sheet's edges would lie"]}, "run_times": ["starting structure from the learned potential PET-MAD, 2 runs (55 to 63 atoms): 39 to 43 s each on 16 vCPUs (AMD EPYC, Intel Xeon).", "r²SCAN+rVV10 relaxation in our DFT code, 2 runs (55 to 63 atoms): 1,060 to 1,096 s each on 60 vCPUs (AMD EPYC).", "r²SCAN+rVV10 single point in our DFT code, 2 runs (55 to 63 atoms): 387 to 912 s each on 60 vCPUs (AMD EPYC).", "r²SCAN+rVV10 single points on the whole and its two parts in our DFT code, 2 runs (55 to 63 atoms): 183 to 260 s each on 60 vCPUs (AMD EPYC)."]}